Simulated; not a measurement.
{"formula": "K2Ni2NpS4", "space_group": "C2/m", "property": "magnetic ground state among collinear orders", "method": {"name": "r²SCAN", "program": "dft", "known_error": "On compounds of Ce, Yb and the actinides in our tests, it told rightly whether a magnet has a net moment or is an antiferromagnet in 29 of 41, and gave moments to 30 of 43 that have no magnetic order."}, "notes": ["The moments are spins alone, and a site's is that within a sphere whose radius is about 0.4 of its atom's shortest bond.", "A label such as S1 counts that element's sites, in the structure's order.", "The values with spin–orbit coupling rest on a further run, with no atom moved and the spins started along c. All the others leave it out. A small change in an actinide's spin doesn't show that the coupling matters little.", "A partly filled 5f shell has several states in r²SCAN, and a calculation can end in one that is up to 0.1 eV per atom above the lowest, with another gap and another ranking of the magnetic orders.", "The moments on neptunium are the spins alone, without the orbital moment, which opposes the spin and is usually as large or larger. The real moments on neptunium, and their order, may be quite different, or they may vanish.", "r²SCAN puts the filled 5f levels of neptunium too high and the empty ones too low, so the real gap may be much wider than r²SCAN's."], "caution": "Some of these results are doubtful; see the notes after them.", "structure": {"cell": {"a": 14.223, "b": 3.865, "c": 7.612, "beta": 110.11}, "sites": [["K", "4i", 0.1333, 0, 0.5572], ["Ni", "4i", 0.3109, 0, 0.0081], ["Np", "2a", 0, 0, 0], ["S", "4i", 0.2011, 0, 0.1712], ["S", "4i", 0.4729, 0, 0.2299]], "relaxed_in": "r²SCAN", "starting_structure": "a calculated one from the Alexandria database"}, "values": {"magnetic_order": "antiferromagnetic", "kind_of_order_is_decided_in_this_method": true, "net_moment_μB_per_formula_unit": 0.0, "site_moments_μB": {"Ni": [0.88, -0.88], "Np": [3.05, -3.05], "S1": [0.05, -0.05]}, "with_spin_orbit": {"sizes_of_spin_moments_μB": {"Ni": 0.87, "Np": 2.87}}, "without_it_on_the_same_k_points": {"sizes_of_spin_moments_μB": {"Ni": 0.88, "Np": 3.05}}, "list_of_orders": [{"order": "Ni opposed to Np (spins opposed in none of the Ni–Ni pairs at 2.62 Å, all of the Ni–Np pairs at 3.33 Å, none of the Ni–Ni pairs at 5.43 Å, all of the Ni–Np pairs at 7.31 Å and all at 7.45 Å)", "energy_meV_per_magnetic_atom": 0}, {"order": "spins opposed in none of the Ni–Ni pairs at 2.62 Å, all of the Ni–Np pairs at 3.33 Å, none of the Ni–Ni pairs at 5.43 Å, none of the Ni–Np pairs at 7.31 Å and none at 7.45 Å", "energy_meV_per_magnetic_atom": 0.7}, {"order": "the ground state's order (spins opposed in half of the Ni–Ni pairs at 2.62 Å, half of the Ni–Np pairs at 3.33 Å, all of the Ni–Ni pairs at 5.43 Å, half of the Ni–Np pairs at 7.31 Å and none at 7.45 Å)", "energy_meV_per_magnetic_atom": 21}, {"order": "spins opposed in all of the Ni–Ni pairs at 2.62 Å, all of the Ni–Np pairs at 3.33 Å, none of the Ni–Ni pairs at 5.43 Å, none of the Ni–Np pairs at 7.31 Å and all at 7.45 Å", "energy_meV_per_magnetic_atom": 86}]}, "ground_state": {"method": "r²SCAN", "program": "dft", "energy_above_hull_meV_per_atom": 22}, "notes_on_the_results": {"notes": ["By their coarse meshes of k-points, the list's energies can be several meV off.", "Spins are opposed in half of the Ni–Ni pairs at 2.57 Å and in half of the Ni–Np pairs at 3.33 Å. The spins form alternating (1 1 −1) layers, 1.0 to 1.4 Å apart.", "This is the lowest state found from 14 collinear starts. The list's distances and energies, per Ni or Np atom, are from rougher runs with fewer k-points, on the structure relaxed from parallel spins. With the two compared states relaxed and with the full k-points, this state lies 3.3 meV per Ni or Np atom below the state that parallel spins led to. The order that is lowest in the list ends 3.3 meV per Ni or Np atom above this one. Some spins of a parallel start turned over by themselves, so there is no relaxed parallel state to compare with. One of the rougher runs did end with its spins parallel, at +57 on the list's scale. The list leaves out further states, from +21 up. In the list, the states at 0, +0.7 and +86 are metals.", "In its magnetic order, a distortion strains the crystal by up to 0.5% and shifts atoms by up to 0.10 Å, which is averaged out in the structure that is given. Before that averaging, Ni has 4 S at 2.30 to 2.38 Å."]}}